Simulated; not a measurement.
{"formula": "Sc2GaSn", "space_group": "P2_1/m", "property": "electric field gradients and quadrupole couplings", "method": {"name": "r²SCAN", "program": "dft", "known_error": "In our tests on 74 crystals, 83 quadrupole couplings of various elements lay typically 10% from the measured ones, and within 25% four times in five, though small ones can be far off."}, "notes": ["The gradients are for atoms at rest. Vzz is the tensor's principal value of largest size. A coupling is the size of eQVzz/h, for the isotope's tabulated quadrupole moment Q (Stone, IAEA, INDC(NDS)-0833, 2021). A site's number counts its element's sites in the structure's order.", "Spin–orbit coupling is left out, which can move the gradients at and beside Sn. In our tests it moved some heavy elements' by next to nothing, and Bi's in Bi₂Se₃ by over half."], "caution": "Some of these results are doubtful; see the notes after them.", "values": {"sites": {"Sc1": {"Vzz_1e21_V_per_m2": 0.62, "asymmetry": 0.11, "isotope": "45Sc", "quadrupole_coupling_size_MHz": 3.29, "highest_NQR_line_MHz": 0.704}, "Sc2": {"Vzz_1e21_V_per_m2": 0.6, "asymmetry": 0.26, "isotope": "45Sc", "quadrupole_coupling_size_MHz": 3.18, "highest_NQR_line_MHz": 0.677}, "Ga": {"Vzz_1e21_V_per_m2": -5.15, "asymmetry": 0.04, "Vzz_axis": "at 84° to its shortest bond (to Sn)", "isotope": "69Ga", "quadrupole_coupling_size_MHz": 21.3, "highest_NQR_line_MHz": 10.7}, "Sn": {"Vzz_1e21_V_per_m2": -8.11, "asymmetry": 0.55}}}, "structure": {"cell": {"a": 5.655, "b": 3.965, "c": 8.173, "beta": 107.72}, "sites": [["Sc", "2e", 0.1874, 0.25, 0.4268], ["Sc", "2e", 0.7212, 0.25, 0.94], ["Ga", "2e", 0.114, 0.25, 0.7935], ["Sn", "2e", 0.6127, 0.25, 0.2909]], "relaxed_in": "r²SCAN", "starting_structure": "a calculated one from the Alexandria database"}, "ground_state": {"method": "r²SCAN", "program": "dft", "energy_above_hull_meV_per_atom": 26, "magnetic_order": "none"}, "notes_on_the_results": {"notes": ["By Löwdin's projections, Ga's p orbital along the axis of Vzz holds 1.04 electrons, and the two across it 0.84 each on average. These counts move charge from anions to cations, so they compare only between sites with like neighbours, and to about 0.03 electron. In our tests an imbalance of under 0.2 electron followed the gradient poorly.", "At Sc1, Sc2 and Sn, a coarser mesh of k-points may change the gradient by up to a quarter, or by 0.04 × 10²¹ V/m² where it is small."]}, "run_times": {"this_property": ["r²SCAN single point with electric field gradients, 2 runs (8 atoms): 20 s (1,056 k-points) and 32 s (2,288 k-points) on 16 vCPUs (AMD EPYC).", "r²SCAN single point (8 atoms, 540 k-points): 18 s on 16 vCPUs (AMD EPYC).", "Together these used 19 vCPU-minutes."]}}